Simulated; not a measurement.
{"formula": "SrTiIrO6", "space_group": "P312", "property": "Mössbauer parameters", "of": {"nucleus": "193Ir"}, "method": {"name": "r²SCAN", "program": "dft", "known_error": "These runs use the DFT code's usual PAW data, as the ground state did."}, "notes": ["The hyperfine field rests on the calculated magnetic order, leaves out its orbital and dipolar parts, which can be as large, and isn't given as a value. It has hardly been tested at this nucleus, and may be several times off.", "Spin–orbit coupling is left out, which can move the gradients at and beside Ir. In our tests it moved some heavy elements' by next to nothing, and Bi's in Bi₂Se₃ by over half.", "The gradients are those of the magnetic state, whose order, uneven filling of the orbitals or slight distortion can give a site a gradient or an asymmetry that the structure's symmetry forbids.", "The gradient at Ir depends on how its open d shell is filled, which spin–orbit coupling, left out here, can change. In our tests on four salts of Fe with nearly degenerate d orbitals, the splittings were mostly 1.6 to 3 times too large.", "The remaining notes are on the crystal's structure and ground state.", "With spin–orbit coupling a gap in r²SCAN is usually too narrow, so it needn't be nearer the real one than the gap without.", "The magnetic orders were compared without spin–orbit coupling, which is strong on Ir, and can change which is lowest.", "r²SCAN can choose the wrong magnetic order, or give one to a crystal that really has none."], "caution": "The crystal's structure or ground state is in some doubt; see the notes after the results.", "values": {"sites": {"Ir": {"isomer_shift_mm_per_s": 0.83, "quadrupole_splitting_mm_per_s": 0.32, "Vzz_1e21_V_per_m2": 1.99, "asymmetry": 0.43, "Vzz_axis": "along c", "contact_hyperfine_field_T": null}}}, "structure": {"cell": {"a": 5.158, "c": 5.371}, "sites": [["Sr", "1a", 0, 0, 0], ["Ti", "1d", "1/3", "2/3", 0.5], ["Ir", "1f", "2/3", "1/3", 0.5], ["O", "6l", 0.3787, 0.0051, 0.6996]], "relaxed_in": "r²SCAN", "starting_structure": "a calculated one from the Alexandria database"}, "ground_state": {"method": "r²SCAN", "program": "dft", "energy_above_hull_meV_per_atom": 39, "magnetic_order": "antiferromagnetic", "kind_of_order_is_decided_in_this_method": null}, "notes_on_the_results": {"notes": ["The parameters are for atoms at rest. Velocities are for the γ ray of 73 keV. The splitting has the sign of eQVzz, for the ground level's tabulated quadrupole moment Q of +751 mb (Stone, IAEA, INDC(NDS)-0833, 2021).", "At Ir the calculation gives a contact hyperfine field of size 90.8 T.", "By Löwdin's projections in the DFT code, Ir's d orbitals hold 6.52 electrons, and dxy + dx²−y² − (dxz + dyz)/2 − dz² is 0.00, with z along the axis of Vzz. These counts move charge from anions to cations, so they compare only between sites with like neighbours, and to about 0.03 electron. A positive imbalance makes Vzz more positive, but uneven p orbitals, which aren't counted, often outweigh it.", "The isomer shift is against Ir metal, from the density at the nucleus by a straight line that is fitted to the measured shifts of 7 sites. So few sites make the known error itself unsure, and five of them are complex ions, which we calculated in salts of our own choice.", "The remaining notes are on the crystal's structure and ground state.", "The magnetic order is undecided, since the states that were compared may fill their orbitals differently.", "Without a U, the gap in r²SCAN of a compound with moments on an open d shell can be several times too narrow.", "We don't give a verdict on whether the magnetic order is decided, which is in doubt."]}, "run_times": {"this_property": ["r²SCAN single point with electric field gradients (18 atoms, 175 k-points, spin-polarised): 85 s on 4 vCPUs (Intel Xeon).", "r²SCAN single point (18 atoms, 175 k-points, spin-polarised): 26 s on 16 vCPUs (AMD EPYC).", "Together these used 13 vCPU-minutes."]}}